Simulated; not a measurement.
{"formula": "Fe2PdSe4", "space_group": "C2/m", "property": "magnetic ground state among collinear orders", "method": {"name": "r²SCAN", "program": "dft", "known_error": "On metals of V to Ni other than oxides and halides in our tests, it told rightly whether a magnet has a net moment or is an antiferromagnet in 82 of 96, made strong magnets' net moments 14% too large on average, and gave moments to 13 of 22 that have no magnetic order. Its competing phases and elements may have used any of our builds. Put on one zero, their energies agreed within 0.13 meV per atom in nine of ten, but about one magnetic run in fifty ended in another state."}, "notes": ["The moments are spins alone, and a site's is that within a sphere whose radius is about 0.4 of its atom's shortest bond.", "A label such as Se1 counts that element's sites, in the structure's order.", "Plain r²SCAN's moments in the antiferromagnetic metals that we tested were about right where the measured ones are large, but 1 to 2 μB too high where those are about 2 μB or less. Plain r²SCAN also gives moments, small or large, to many metals that have no magnetic order.", "Without a U, r²SCAN can turn an insulating sulfide or selenide with moments into a metal, as r²SCAN did GaV₄S₈ in our tests, though most such metals had no gap in HSE06 either."], "caution": "Some of these results are doubtful; see the notes after them.", "values": {"magnetic_order": "antiferromagnetic", "kind_of_order_is_decided_in_this_method": true, "net_moment_μB_per_formula_unit": 0.0, "site_moments_μB": {"Fe": [3.29, -3.29], "Se1": [0.03, -0.03], "Se2": [0.04, -0.04]}, "list_of_orders": [{"order": "the ground state's order (spins opposed in all of the Fe–Fe pairs at 3.11 Å, all at 4.13 Å, none at 5.62 Å and none at 6.00 Å)", "energy_meV_per_magnetic_atom": -86}, {"order": "spins opposed in all of the Fe–Fe pairs at 3.11 Å, all at 4.13 Å, all at 5.62 Å and all at 6.00 Å", "energy_meV_per_magnetic_atom": -84}, {"order": "spins opposed in all of the Fe–Fe pairs at 3.11 Å, none at 4.13 Å, none at 5.62 Å and all at 6.00 Å", "energy_meV_per_magnetic_atom": -56}, {"order": "spins opposed in half of the Fe–Fe pairs at 3.11 Å, half at 4.13 Å, all at 5.62 Å and none at 6.00 Å", "energy_meV_per_magnetic_atom": -55}, {"order": "parallel spins", "energy_meV_per_magnetic_atom": 0}]}, "structure": {"cell": {"a": 12.907, "b": 3.63, "c": 6.334, "beta": 115.83}, "sites": [["Fe", "4i", 0.2594, 0, 0.3054], ["Pd", "2a", 0, 0, 0], ["Se", "4i", 0.1132, 0, 0.4508], ["Se", "4i", 0.3565, 0, 0.0159]], "relaxed_in": "r²SCAN", "starting_structure": "a calculated one from the Alexandria database"}, "ground_state": {"method": "r²SCAN", "program": "dft", "energy_above_hull_meV_per_atom": 82}, "notes_on_the_results": {"notes": ["By their coarse meshes of k-points, the list's energies can be several meV off.", "Spins are opposed in all of the Fe–Fe pairs at 3.15 Å and in none at 3.63 Å. The spins form alternating (1 0 −1) layers, 3.2 Å apart.", "This is the lowest state found from 20 collinear starts. The list's distances and energies, per Fe, are from rougher runs with fewer k-points, on the structure relaxed from parallel spins. With the two compared states relaxed and with the full k-points, this state lies 117 meV per Fe below parallel spins. The list leaves out further states, from −50 up."]}}